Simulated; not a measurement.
{"title": "Diffusion of Hf through CsCl-type RuSi, by Ru vacancies", "series": ["Guests in CsCl-type RuSi, on the Ru site", "Hf in silicides, on a metal's site"], "method": "Plane-wave PAW DFT in our DFT code, in a neutral periodic cell of the ideal crystal, of fixed size, at 0 K, with no zero-point energy or spin–orbit coupling. The learned potential PET-OMat-S 1.0 proposed starting structures, and gives none of the values. r²SCAN relaxed them with quicker settings: a 2×2×2 k-mesh, a smearing of 0.2 eV, coarser grids, larger cores for a host's late metals, and plane waves that fade out around 390 eV. r²SCAN's energies are single points at those structures, on a 6×6×6 mesh (interpolated from a coarser one) with that cutoff at 450 eV and a search for lower electronic and magnetic states, and are extrapolated from a smearing of 0.1 eV to none. PBEsol, RPBE and optB86b-vdW gave single points on the coarse mesh, with spin only where r²SCAN has moments and with those structures stretched to each one's own lattice, and take r²SCAN's correction for the mesh.", "search": "The potential found 9 forms and tried 63 paths between them. r²SCAN then made 12 relaxations, screened the saddles that could matter by single points, and made 11 climbing-image elastic bands, from bent starts. No saddle's vibrations were calculated. The search allows one vacancy, within 5.3 Å of the guest, and at most one host atom on a wrong site, so it leaves out clusters of vacancies. This is diffusion through the perfect lattice, while in a real film grain boundaries are often much faster.", "definitions": "The migration barrier is the highest saddle of the lowest path found on which the guest can travel without end, over the defect's lowest form. The pair has to travel as a whole, so the vacancy must also get round the guest, or leave it and come back. A binding energy is positive where the two attract. The activation energies are the highest saddle over the lone guest on its site, with and without the cost of making the vacancy, and hold at low temperature while few guests are paired. But where a vacancy costs less than the binding energy, most guests on these sites are paired in equilibrium, so the one with equilibrium vacancies counts from the pair, and equals the migration barrier. Clusters aren't allowed for. A guest that prefers another sort of site has to pay that difference too. A removed host atom goes to a reservoir at either of two limits. Each is where the host meets that pure element (hexagonal close-packed Ru; diamond-cubic Si) or, if that comes first, where the other element's vacancies cost nothing. Each method has its own limits, which are named as in r²SCAN. These are outer bounds, which ignore antisites, the host's other compounds and any that the guest would form. A relaxation volume is by how much the defect would swell a free crystal, and directions are on the conventional cell's three axes.", "known_errors": "Against measurements, the main method's activation energies with equilibrium vacancies, taken at a pure element's chemical potential or midway between the two and not at these records' narrower limits, were 51% off on average (2.25 eV, and at worst 101% too high, for Mo in MoSi₂) for 10 cases in TiC, ZrC, NbC, NiAl, MoSi₂, TiSi₂, CoSi₂ and TiN, and 9 were too high. That misses our mark for the values. The other functionals erred alike. The cell's size and the search's limits explain a part. The rest, which wasn't tested, is probably that real samples are off stoichiometry, and diffuse by clusters of defects or along boundaries. So diffusion in a real film may be many decades faster. The barrier wasn't checked apart from the other terms. In tests, a final mesh 1.6 times as dense moved 9 barriers by 0.01 eV on average (0.4% of their size, and 0.03 eV at most), and 21 vacancies' formation energies by 0.03 eV on average (1.4% of their size, and 0.13 eV at most). Cells of twice the size moved 14 barriers by 0.09 eV on average (3.0% of their size, and 0.39 eV at most), and 12 vacancies' formation energies by 0.07 eV on average (2.3% of their size, and 0.29 eV at most). VASP in our DFT code's place moved 7 barriers by 0.01 eV on average (0.3% of their size, and 0.02 eV at most), and 4 vacancies' formation energies by 0.01 eV on average (0.3% of their size, and 0.02 eV at most). The search can miss a lower path or form. Of 53 routes that a test searched again, twice as hard and with other potentials, 4 ended with a saddle or a resting form over 0.1 eV lower, and 2 with one that much higher, by up to 23% of the barrier. Binding energies are less sure in proportion. The denser mesh moved 7 of them by 0.03 eV on average (9% of their size, and 0.06 eV at most), and the larger cells moved 10 by 0.04 eV (10%, and 0.14 eV at most).", "doubts": ["Some of these results are doubtful; see the notes after them."], "host": {"name": "CsCl-type RuSi", "structure": "CsCl type", "space_group": "Pm-3m (221)", "r²SCAN lattice constants, Å": [2.914, 2.914, 2.914], "r²SCAN bulk modulus, GPa": 279, "supercell": "108 sites, at least 12.36 Å from their images", "formation energy, eV per atom": {"r²SCAN": -0.65, "PBEsol": -0.71, "RPBE": -0.6, "optB86b-vdW": -0.59}, "r²SCAN mean Bader charges, e": {"Ru": -0.78, "Si": 0.78}, "r²SCAN chemical potentials, in eV from the pure elements'": {"Si-rich": {"Ru": -1.3, "Si": 0.0}}}, "values": {"migration barrier, eV": {"r²SCAN": 3.38, "PBEsol": 3.55, "RPBE": 3.14, "optB86b-vdW": 3.3}, "vacancy's formation energy, eV": {"against pure Ru": {"r²SCAN": 1.98, "PBEsol": 2.03, "RPBE": 1.86, "optB86b-vdW": 1.89}, "Ru-rich (where Si vacancies cost nothing)": {"PBEsol": 1.52, "RPBE": 1.13, "optB86b-vdW": 1.31}, "Si-rich": {"r²SCAN": 0.68, "PBEsol": 0.6, "RPBE": 0.66, "optB86b-vdW": 0.71}}, "activation energy with equilibrium vacancies, eV": {"Ru-rich (where Si vacancies cost nothing)": {"r²SCAN": 3.95, "PBEsol": 4.8, "RPBE": 3.96, "optB86b-vdW": 4.33}, "Si-rich": {"r²SCAN": 3.68, "PBEsol": 3.88, "RPBE": 3.49, "optB86b-vdW": 3.73}}, "binding energy of the lowest pair, eV": {"r²SCAN": 0.38, "RPBE": 0.3, "optB86b-vdW": 0.28}, "activation energy at a fixed concentration of vacancies, eV": {"r²SCAN": 3.0, "PBEsol": 3.28, "RPBE": 2.83, "optB86b-vdW": 3.02}, "r²SCAN binding energy of a pair 5.05 Å apart, eV": 0.36, "the path's highest hop that moves the guest": {"in which": "an atom of Si moves 2.28 Å and the guest moves 2.19 Å", "its top over the lowest pair, eV": {"r²SCAN": 2.91, "PBEsol": 2.76, "RPBE": 2.64, "optB86b-vdW": 2.79}}, "directions": "That barrier is for travel in all three dimensions."}, "rates": {"about": "Each is log₁₀ of a rate in s⁻¹, as ν exp(−E/kT) with that functional's energy. ν is 4.2 THz, the frequency in a sine-shaped well of the limiting hop's r²SCAN height, length and mass. That leaves out the entropy and the number of equivalent hops, which can add two or more decades, and an error of 0.1 eV is 0.75 decades at 400 °C.", "one pair's passages over the highest saddle": {"100 °C": {"r²SCAN": -33.0, "PBEsol": -35.3, "RPBE": -29.8, "optB86b-vdW": -31.9}, "400 °C": {"r²SCAN": -12.7, "PBEsol": -13.9, "RPBE": -10.9, "optB86b-vdW": -12.1}, "800 °C": {"r²SCAN": -3.2, "PBEsol": -4.0, "RPBE": -2.1, "optB86b-vdW": -2.9}}}, "the lowest form, in r²SCAN": {"form": "The guest is on a site of Ru, 0.28 Å from its centre. Empty site: Ru (3.9 Å from the guest).", "guest's nearest atoms' distances, Å": {"Si": [2.58, 2.59, 2.6, 2.67, 2.68, 2.71, 2.72, 2.79], "Ru": [2.77, 2.85, 2.87, 3.05, 3.05, 3.1]}, "guest's Bader charge, e": 1.42, "guest's Bader volume, Å³": 11.9, "guest's moment, μB": 0.0, "relaxation volume, Å³": 4.7, "atoms around the guest (x y z from it, Å)": "Si 1.67 1.02 1.68; Si 1.41 1.34 -1.71; Si -1.72 1.34 1.41; Si 1.45 -1.71 1.46; Si -1.67 1.28 -1.66; Si 1.35 -1.71 -1.61; Si -1.62 -1.71 1.36; Ru -0.21 2.76 -0.19; Si -1.59 -1.66 -1.58; Ru 2.84 -0.26 -0.13; Ru -0.13 -0.26 2.86; Ru -3.04 -0.22 -0.13; Ru -0.14 -0.22 -3.04; Ru -0.13 -3.09 -0.13"}, "the highest saddle, in r²SCAN": {"on a hop in which": "an atom of Ru moves 2.93 Å", "guest's nearest atoms' distances, Å": {"Si": [2.67, 2.68, 2.69, 2.71, 2.73, 2.78, 2.78, 2.83], "Ru": [2.73, 2.74, 2.94, 3.0, 3.17, 3.19]}, "guest's Bader charge, e": 1.52, "guest's Bader volume, Å³": 12.3, "guest's moment, μB": 0.0, "relaxation volume, Å³": 13.8, "atoms around the guest (x y z from it, Å)": "Si -1.83 -1.51 1.23; Si 1.24 -1.50 -1.84; Si 1.40 1.95 1.23; Si -1.85 1.57 1.21; Ru 2.69 0.05 -0.46; Si 1.22 1.57 -1.87; Ru -0.46 -0.01 2.70; Si -1.68 -1.41 -1.70; Si 1.95 -0.33 1.95; Si -1.68 1.51 -1.70; Ru -0.34 -2.89 -0.36; Ru -0.28 2.97 -0.33; Ru -3.15 0.07 -0.27; Ru -0.25 0.06 -3.18"}, "path": {"about": "Energies here are r²SCAN's with the quicker settings, over form A, which is the lowest with the final ones. These hops can be repeated without end, and each round advances the guest by 2.06 Å along [1 1 0] on average.", "forms": {"A": {"energy, eV": 0.0, "form": "The guest is on a site of Ru, 0.28 Å from its centre. Empty site: Ru (3.9 Å from the guest)."}, "B": {"energy, eV": -0.02, "form": "The guest is on a site of Ru, 0.4 Å from its centre. Empty site: Ru (4.6 Å from the guest)."}, "C": {"energy, eV": 0.59, "form": "The guest is on a site of Si, 0.17 Å from its centre. Empty or shared site: Ru (2.5 Å from the guest). An atom of Si (2.7 Å from the guest) stands on a site of Ru."}, "D": {"energy, eV": 0.85, "form": "The guest is on a site of Ru, 0.41 Å from its centre. Empty or shared sites: Si (2.1 Å from the guest), Ru (3.8 Å from the guest), Si (6.1 Å from the guest). An atom of Si (2.8 Å from the guest) lies off the sites, 2.4 Å from an atom of Si. An atom of Si (4.7 Å from the guest) lies off the sites, 2.4 Å from an atom of Si."}}, "hops": [{"from": "B", "to": "A", "in which": "an atom of Ru moves 2.93 Å", "top, eV": 3.19}, {"from": "A", "to": "C", "in which": "an atom of Si moves 2.28 Å and the guest moves 2.19 Å", "top, eV": 2.71}, {"from": "C", "to": "C", "in which": "an atom of Si moves 2.52 Å and an atom of Si moves 2.52 Å", "top, eV": 1.68}, {"from": "C", "to": "A", "in which": "an atom of Si moves 2.28 Å and the guest moves 2.19 Å", "top, eV": 2.71}, {"from": "A", "to": "D", "in which": "an atom of Si moves 1.27 Å"}, {"from": "D", "to": "A", "in which": "an atom of Si moves 1.31 Å and an atom of Si moves 1.11 Å"}, {"from": "A", "to": "B", "in which": "an atom of Ru moves 2.93 Å", "top, eV": 3.19}]}, "notes_on_the_results": {"doubts": ["In r²SCAN the guest and a vacancy on the Ru sites still attract by 0.36 eV when 5.05 Å apart. If that comes from the cell's size, that site's solution, binding and activation energies are off by up to as much.", "A host atom's hop limits the path, and atoms can take wrong sites well under its top. Cycles with two host atoms on wrong sites weren't tried, so the barrier is an upper bound."]}, "run_times": ["r²SCAN relaxation of the perfect supercell, in our DFT code (108 atoms): 90 s on 16 vCPUs (Intel Xeon).", "r²SCAN single points at the full cutoff, on the fine mesh with a search for lower electronic states, and on the coarse mesh, in our DFT code, 8 runs (107 to 108 atoms): 40 to 60 s each on one H100.", "single points in PBEsol, RPBE, optB86b-vdW, in our DFT code, 4 runs (107 to 108 atoms): 10 to 25 s each on one H100.", "relaxations of a reference crystal or molecule in each functional, in our DFT code, 8 runs (2 to 8 atoms): 6 to 24 s each on 8 vCPUs (AMD EPYC).", "a search for forms and paths with the learned potential PET-OMat-S 1.0, which only proposes structures (107 atoms): 608 s on 8 vCPUs (AMD EPYC).", "a stretch of the search for the lowest path, which is many r²SCAN relaxations and elastic bands, in our DFT code (107 atoms): 225 s on one H100.", "a search for single sites' forms with the learned potential PET-OMat-S 1.0, which only proposes structures, 2 runs (107 to 108 atoms): 52 to 286 s each on 4 vCPUs (AMD EPYC, Intel Xeon).", "r²SCAN relaxations of one site, in our DFT code, 2 runs (107 to 108 atoms): 37 to 64 s each on 8 vCPUs (AMD EPYC, Intel Xeon 6975P-C)."]}